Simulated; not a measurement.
{"material": "amorphous SiO₂/largely crystalline HfO₂ with an oxide layer of 75% Ge and 25% Ta", "family": "dipole layers between amorphous silica and largely crystalline hafnia", "design": {"dopant": "Ta", "codopant": "Ge", "share": 75}, "added_cations_1e14_per_cm2": {"Ge": 5.44, "Ta": 1.81}, "method": "Learned potentials made this structure. NEP89 quenched the two films, and PET-MAD relaxed them, and then, with every mass set to 25 u, melted the middle of the stack at 5000 K, held it at 3200 K for 4.5 ps, cooled it to 1400 K in 9 ps and then to 100 K, and relaxed it. r²SCAN at 500 eV (PAW, Γ point, dipole correction) then relaxed it for up to 12 steps, towards 0.12 eV/Å. Atoms tagged 0 stayed where the potentials put them, and those tagged 2 moved as one body. The undoped stacks' and crystalline oxides' values were calculated beforehand in the DFT code, with the same PAW files. A threshold shift is the vacuum step of a blank, which is the same stack with a layer of HfO₂, less this stack's.", "check_against_measurements": "This method missed its check: for six elements, differences between mean shifts were 0.32 V off, where 0.25 was allowed and predicting no change gives 0.44. That supports a large change's direction, and not its size. The other quantities are unchecked. No measured shift was compared for Ge.", "limits": "There is no silicon channel, gate metal or fixed charge, and the layer was put at the interface by hand. The potentials have no explicit long-range electrostatics. PET-MAD's energies favour large dipoles more than r²SCAN's do, so it probably exaggerates differences between layers. The slab's free faces can set its gap. The melt's height is fixed by an assumed volume for each oxide, which the added thickness mostly repeats.", "note": "This is one small glass. Its step scatters from glass to glass by 0.6 to 1.2 V, depending on the layer, so only the mean of many is a prediction. A state's shares are as the DFT code divides it among the atoms, and another division would give other shares.", "zero_of_the_shifts": "The blank only adds HfO₂ to HfO₂, which should shift nothing, yet its vacuum step lies 0.26 ± 0.05 V from that of the stack with no layer, for an unknown cause. So the zero of these shifts is unsure by about that much, and those from the blank were mostly more negative than the measured ones. This layer's mean shift is negative from the blank and positive from the stack with no layer, so the calculation doesn't show which way it moves a threshold.", "threshold_shift_of_all_cells_V": {"mean": -0.209, "standard_error": 0.072, "cells": 126, "mean_from_the_stack_with_no_layer": 0.06}, "r2SCAN": {"vacuum_step_hafnia_less_silica_eV": -2.052, "slab_gap_eV": 4.044, "highest_filled_state_shares": {"O": 0.96, "Si": 0.01, "Hf": 0.01, "Ge": 0.01, "Ta": 0.0}, "lowest_empty_state_shares": {"O": 0.45, "Si": 0.0, "Hf": 0.37, "Ge": 0.17, "Ta": 0.0}, "threshold_shift_V": 0.434, "largest_force_left_eV_per_angstrom": 0.067, "dopants": {"Ge": {"effective_coordination_number": 4.58, "oxygen_bond_angstrom": 1.806, "share_of_its_oxygens_on_Si": 0.12, "share_of_its_oxygens_on_Hf": 0.69}, "Ta": {"effective_coordination_number": 4.6, "oxygen_bond_angstrom": 1.898, "share_of_its_oxygens_on_Si": 0.2, "share_of_its_oxygens_on_Hf": 0.4}}, "Si_O_Si_bridges": 45, "oxygens_on_one_Si": 6, "O_O_bonds": 0}, "structure_from_the_learned_potentials": {"cell_angstrom": [10.5, 10.5, 29.0], "elements": "O O O O Si O Si O O O O O Si O O Si Si Si O Si Si O O O Si O Si O O Si O O O Si O O O O O Si Si O O Si O O O O O Si Si O O O O O O Si Si O Si O O O Si Si O O Si O O Si O O Hf Hf O O O O O O O O O Hf Hf O Hf O Hf Hf Hf Hf O O Hf O Hf O O O O O O O O Hf Hf O Hf Hf Hf O O O Hf O O O O O O Hf O Hf O O O O O O Hf Hf O O O Hf O O O O Hf Hf O Ge O O Ta O O O Ge O Ge O O Ge O O O Ge O O Ge O O O Ta", "tags": "1011000011011110101110010000111011011111000100010111010000001110010100101121121211222112121112222122121112122222112222212112111112122121111222121111111111111111111111111", "positions_angstrom": [[3.491, 7.459, 10.361], [8.443, 6.073, 7.641], [6.578, 3.919, 11.838], [3.938, 10.208, 14.067], [9.724, 2.888, 8.122], [2.887, 0.908, 7.827], [4.263, 3.494, 6.795], [10.034, 6.24, 5.631], [0.893, 9.283, 9.83], [0.226, 0.723, 11.524], [4.219, 4.968, 6.128], [9.933, 6.664, 10.022], [3.549, 1.773, 9.019], [6.189, 6.449, 12.193], [1.482, 6.827, 11.792], [7.697, 0.242, 5.652], [10.122, 2.17, 11.003], [8.454, 5.959, 6.008], [6.931, 1.715, 13.382], [2.209, 3.658, 10.773], [6.402, 5.313, 11.023], [3.634, 6.554, 7.99], [2.22, 6.694, 5.825], [5.69, 7.451, 14.75], [1.938, 1.7, 6.74], [7.77, 4.581, 5.418], [6.352, 8.117, 5.912], [4.83, 7.526, 5.767], [6.988, 1.632, 10.712], [5.963, 0.402, 10.524], [8.964, 2.598, 12.059], [3.028, 2.708, 6.039], [8.916, 8.834, 8.814], [9.025, 5.634, 9.114], [8.655, 2.882, 6.935], [9.522, 1.987, 9.486], [3.17, 3.765, 12.031], [5.121, 5.416, 10.012], [2.475, 2.181, 10.127], [5.145, 6.658, 13.452], [7.491, 9.409, 8.295], [9.236, 10.458, 5.209], [0.541, 7.594, 7.726], [0.723, 9.697, 11.384], [6.641, 9.567, 5.18], [3.904, 3.24, 8.387], [10.012, 4.357, 8.757], [6.686, 9.755, 9.651], [6.643, 8.289, 7.495], [3.689, 6.064, 9.544], [7.34, 2.502, 12.03], [2.208, 9.325, 11.938], [7.672, 0.173, 7.286], [10.134, 8.587, 11.985], [0.144, 10.117, 7.493], [0.609, 8.67, 5.325], [5.844, 3.1, 6.624], [0.024, 8.908, 8.574], [0.727, 7.261, 6.126], [7.322, 1.73, 5.1], [10.39, 6.985, 11.553], [0.642, 3.43, 11.166], [2.496, 4.976, 9.845], [1.306, 0.767, 5.568], [0.179, 10.134, 5.863], [2.792, 7.798, 11.779], [0.671, 2.4, 7.541], [7.726, 5.4, 10.067], [3.73, 6.478, 6.392], [7.495, 7.1, 5.366], [4.75, 0.929, 9.607], [7.357, 3.101, 6.006], [1.747, 4.897, 13.919], [4.893, 8.749, 20.177], [7.389, 7.127, 23.472], [0.926, 3.685, 19.755], [9.781, 4.09, 14.695], [8.537, 1.877, 23.9], [2.556, 9.767, 19.201], [8.863, 3.628, 22.087], [7.445, 9.309, 19.782], [9.411, 0.386, 14.732], [3.287, 5.374, 23.897], [0.889, 3.624, 21.894], [0.85, 8.876, 23.852], [0.989, 0.28, 19.79], [9.063, 1.944, 18.195], [8.538, 8.875, 23.9], [5.906, 3.478, 19.668], [6.138, 3.629, 21.887], [6.419, 8.623, 16.135], [10.36, 2.268, 15.08], [3.494, 5.451, 18.709], [7.39, 3.627, 23.473], [3.293, 8.881, 23.896], [6.097, 8.878, 23.841], [4.729, 8.879, 22.367], [4.98, 1.747, 20.261], [9.981, 8.878, 22.378], [3.292, 1.878, 23.896], [7.218, 4.938, 18.934], [3.608, 3.627, 22.079], [5.067, 9.69, 17.841], [2.223, 5.394, 20.259], [8.297, 7.0, 19.767], [3.613, 7.128, 22.087], [1.251, 9.64, 14.632], [4.728, 1.879, 22.366], [7.392, 0.126, 23.473], [0.848, 1.879, 23.855], [9.98, 1.878, 22.379], [2.142, 3.626, 23.477], [6.049, 0.123, 19.493], [8.158, 8.665, 15.101], [8.862, 7.13, 22.082], [6.092, 5.378, 23.844], [2.142, 7.127, 23.477], [6.139, 7.126, 21.885], [0.891, 7.13, 21.893], [6.245, 0.072, 15.102], [3.612, 0.13, 22.08], [5.013, 5.422, 20.197], [2.044, 2.0, 19.315], [2.147, 0.127, 23.478], [2.454, 7.344, 18.515], [6.335, 7.132, 19.607], [4.788, 7.067, 18.146], [10.172, 2.002, 20.242], [7.211, 1.906, 19.052], [0.845, 5.382, 23.845], [2.899, 0.762, 16.455], [8.535, 5.38, 23.896], [4.726, 5.377, 22.369], [2.644, 2.52, 17.32], [6.096, 1.88, 23.84], [4.431, 3.622, 18.33], [10.166, 5.357, 20.32], [0.913, 7.008, 19.765], [10.445, 8.79, 20.131], [8.865, 0.127, 22.087], [0.891, 0.126, 21.897], [6.14, 0.126, 21.887], [8.926, 8.702, 18.457], [9.976, 5.38, 22.372], [3.814, 7.436, 12.95], [5.334, 0.759, 13.577], [0.534, 2.202, 16.915], [8.396, 2.15, 16.253], [10.093, 8.782, 15.079], [10.082, 6.7, 18.2], [7.704, 10.228, 17.207], [4.693, 5.179, 13.966], [7.868, 0.57, 15.606], [0.046, 6.98, 14.822], [3.802, 8.638, 18.657], [9.701, 5.912, 12.54], [10.243, 8.859, 16.858], [2.515, 0.367, 14.789], [1.631, 1.846, 14.22], [7.273, 7.653, 17.648], [3.187, 3.648, 15.838], [0.111, 5.433, 13.987], [9.638, 3.872, 18.493], [4.433, 2.255, 13.855], [8.919, 5.499, 18.939], [9.902, 0.171, 18.562], [1.878, 4.355, 18.068], [5.461, 10.422, 11.984], [3.388, 3.841, 13.951]]}, "structure_after_r2SCAN": {"cell_angstrom": [10.5, 10.5, 29.0], "elements": "O O O O Si O Si O O O O O Si O O Si Si Si O Si Si O O O Si O Si O O Si O O O Si O O O O O Si Si O O Si O O O O O Si Si O O O O O O Si Si O Si O O O Si Si O O Si O O Si O O Hf Hf O O O O O O O O O Hf Hf O Hf O Hf Hf Hf Hf O O Hf O Hf O O O O O O O O Hf Hf O Hf Hf Hf O O O Hf O O O O O O Hf O Hf O O O O O O Hf Hf O O O Hf O O O O Hf Hf O Ge O O Ta O O O Ge O Ge O O Ge O O O Ge O O Ge O O O Ta", "tags": "1011000011011110101110010000111011011111000100010111010000001110010100101121121211222112121112222122121112122222112222212112111112122121111222121111111111111111111111111", "positions_angstrom": [[3.446, 7.463, 10.354], [8.443, 6.073, 7.641], [6.563, 3.939, 11.822], [3.848, 10.236, 14.018], [9.724, 2.888, 8.122], [2.887, 0.908, 7.827], [4.263, 3.494, 6.795], [10.034, 6.24, 5.631], [0.882, 9.267, 9.838], [0.186, 0.711, 11.515], [4.219, 4.968, 6.128], [9.93, 6.666, 10.007], [3.54, 1.777, 9.023], [6.174, 6.466, 12.184], [1.455, 6.82, 11.817], [7.697, 0.242, 5.652], [10.073, 2.152, 10.992], [8.454, 5.959, 6.008], [6.853, 1.738, 13.366], [2.146, 3.686, 10.75], [6.384, 5.331, 11.008], [3.634, 6.554, 7.99], [2.22, 6.694, 5.825], [5.66, 7.472, 14.722], [1.938, 1.7, 6.74], [7.77, 4.581, 5.418], [6.352, 8.117, 5.912], [4.83, 7.526, 5.767], [6.934, 1.647, 10.699], [5.94, 0.389, 10.525], [8.922, 2.565, 12.065], [3.028, 2.708, 6.039], [8.915, 8.835, 8.818], [9.018, 5.631, 9.108], [8.655, 2.882, 6.935], [9.486, 1.979, 9.474], [3.023, 3.894, 12.057], [5.085, 5.422, 10.025], [2.492, 2.21, 10.15], [5.121, 6.671, 13.426], [7.491, 9.409, 8.295], [9.236, 10.458, 5.209], [0.541, 7.594, 7.726], [0.684, 9.687, 11.383], [6.641, 9.567, 5.18], [3.904, 3.24, 8.387], [10.012, 4.357, 8.757], [6.687, 9.757, 9.654], [6.643, 8.289, 7.495], [3.66, 6.07, 9.537], [7.292, 2.508, 12.019], [2.164, 9.323, 11.949], [7.672, 0.173, 7.286], [10.097, 8.57, 11.982], [0.144, 10.117, 7.493], [0.609, 8.67, 5.325], [5.844, 3.1, 6.624], [0.024, 8.908, 8.574], [0.727, 7.261, 6.126], [7.322, 1.73, 5.1], [10.368, 6.968, 11.54], [0.586, 3.416, 11.134], [2.454, 4.986, 9.808], [1.306, 0.767, 5.568], [0.179, 10.134, 5.863], [2.758, 7.802, 11.774], [0.671, 2.4, 7.541], [7.706, 5.42, 10.054], [3.73, 6.478, 6.392], [7.495, 7.1, 5.366], [4.712, 0.9, 9.62], [7.357, 3.101, 6.006], [1.672, 4.946, 14.062], [4.77, 8.718, 20.074], [7.298, 7.093, 23.374], [0.82, 3.666, 19.649], [9.659, 4.095, 14.675], [8.445, 1.844, 23.802], [2.436, 9.743, 19.106], [8.772, 3.595, 21.989], [7.289, 9.22, 19.731], [9.389, 0.37, 14.612], [3.195, 5.34, 23.8], [0.798, 3.591, 21.796], [0.759, 8.843, 23.755], [0.885, 0.259, 19.704], [8.979, 1.917, 18.083], [8.447, 8.842, 23.802], [5.804, 3.449, 19.588], [6.046, 3.596, 21.79], [6.187, 8.654, 16.17], [10.23, 2.258, 15.019], [3.395, 5.417, 18.602], [7.298, 3.594, 23.376], [3.201, 8.847, 23.798], [6.005, 8.845, 23.743], [4.637, 8.846, 22.269], [4.915, 1.684, 20.153], [9.889, 8.844, 22.28], [3.2, 1.844, 23.798], [7.103, 4.928, 18.873], [3.517, 3.594, 21.981], [4.925, 9.659, 17.722], [2.114, 5.358, 20.147], [8.196, 6.975, 19.671], [3.521, 7.094, 21.989], [1.208, 9.574, 14.622], [4.637, 1.846, 22.269], [7.301, 0.092, 23.375], [0.756, 1.845, 23.757], [9.888, 1.845, 22.281], [2.05, 3.592, 23.379], [6.025, 0.129, 19.3], [8.01, 8.939, 15.141], [8.77, 7.097, 21.984], [6.0, 5.344, 23.746], [2.05, 7.094, 23.38], [6.047, 7.092, 21.788], [0.8, 7.096, 21.795], [6.097, 0.136, 15.119], [3.52, 0.096, 21.982], [4.893, 5.398, 20.104], [1.954, 1.98, 19.254], [2.055, 0.093, 23.381], [2.357, 7.318, 18.447], [6.234, 7.111, 19.524], [4.694, 7.057, 18.035], [10.079, 1.985, 20.144], [7.129, 1.928, 18.962], [0.753, 5.348, 23.747], [2.787, 0.716, 16.424], [8.443, 5.346, 23.799], [4.634, 5.343, 22.271], [2.545, 2.482, 17.268], [6.004, 1.846, 23.742], [4.307, 3.573, 18.283], [10.056, 5.332, 20.226], [0.804, 6.984, 19.668], [10.342, 8.759, 20.05], [8.773, 0.094, 21.99], [0.799, 0.093, 21.8], [6.048, 0.093, 21.789], [8.807, 8.683, 18.393], [9.884, 5.347, 22.275], [3.786, 7.446, 12.941], [5.263, 0.784, 13.557], [0.419, 2.175, 16.863], [8.328, 2.006, 16.157], [10.016, 8.823, 15.022], [9.984, 6.68, 18.109], [7.512, 10.247, 17.28], [4.664, 5.201, 13.962], [7.816, 0.378, 15.524], [-0.2, 6.989, 14.784], [3.684, 8.61, 18.59], [9.68, 5.865, 12.492], [10.14, 8.88, 16.801], [2.422, 0.362, 14.747], [1.517, 1.823, 14.21], [7.179, 7.64, 17.545], [3.198, 3.602, 15.823], [0.017, 5.428, 13.99], [9.52, 3.86, 18.391], [4.337, 2.287, 13.732], [8.812, 5.476, 18.837], [9.774, 0.14, 18.513], [1.766, 4.327, 17.963], [5.45, 10.408, 11.991], [3.337, 3.886, 13.95]]}, "run_times": ["melt and quench of 2 cells with the learned potential PET-MAD, 64 runs (169 atoms): 2,138 to 6,758 s each on 4 vCPUs (AMD EPYC, Intel Xeon).", "r²SCAN relaxation, 127 runs (169 atoms): 109 to 902 s each on 16 vCPUs (AMD EPYC, Intel Xeon).", "HSE06 single point, 4 runs (169 atoms): 449 to 876 s each on 16 vCPUs (AMD EPYC, Intel Xeon)."]}